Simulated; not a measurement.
{"formula": "In3GaP4", "space_group": "P-43m", "property": "point defect", "of": {"defect": "P vacancy"}, "method": {"name": "DD-RSH-CAM supercell at one k-point, with the atoms held where r²SCAN left them after a search in PBEsol, and corrected for its size", "program": "VASP 6.6.1, with our DFT code for the band gap and the permittivities, and pydefect 0.10.1 for the correction", "known_error": "Seven anion vacancies' levels were 0.2 eV from measured ones on average."}, "notes": ["The remaining notes are on the crystal's structure and ground state.", "The gap in r²SCAN is typically 20 to 30% too narrow, by our tests."], "caution": "Some of these results are doubtful; see the notes after them.", "values": {"host_band_gap_eV": 1.62, "stable_charges": [3, 1, -1], "further_charges_may_be_stable": true, "transition_levels": [{"charges": "+3/+1", "above_valence_band_eV": 0.16, "below_conduction_band_eV": 1.46}, {"charges": "+1/-1", "above_valence_band_eV": 1.18, "below_conduction_band_eV": 0.44}]}, "structure": {"cell": {"a": 5.792}, "sites": [["In", "3c", 0, 0.5, 0.5], ["Ga", "1a", 0, 0, 0], ["P", "4e", 0.2388, 0.2388, 0.2388]], "relaxed_in": "r²SCAN", "starting_structure": "a calculated one from the Alexandria database"}, "ground_state": {"method": "r²SCAN", "program": "our DFT code", "energy_above_hull_meV_per_atom": 19, "magnetic_order": "none"}, "notes_on_the_results": {"notes": ["Charges from +3 to −3 were calculated, in a supercell of 48 atoms whose images lie 10.0 Å apart. There, at one mean-value k-point, away from Γ, VASP relaxed 19 defect structures with PBEsol, and then, with r²SCAN, the best at each charge that the defect held. A relaxation stops, often at its first step in the second functional, once it is predicted to gain under 4 meV more in the first or 8 meV in the second, and that gain is counted. One that runs out of steps may have up to 50 meV left. The size correction (after Kumagai and Oba) uses a static permittivity of 12.5.", "VASP then ran DD-RSH-CAM on six of the defect's structures and on the perfect cell, with the atoms held. Those are the states that were stable in r²SCAN or might become so, and the hybrid hasn't tested any other charge. The valence-band top is the perfect cell's highest level, moved by r²SCAN's step from its k-point to the true top, and the gap of 1.6 eV is DD-RSH-CAM's by our DFT code. DD-RSH-CAM's share of exact exchange falls from 100% at short range to 10% at long range, which is the inverse of the crystal's electronic permittivity, and is half way between at 0.4 Å.", "As the Fermi level rises through the gap, the defect's charge goes from +3 to +1, then −1. (+3/+1) lies 0.16 eV above the valence-band top and 1.46 eV below the conduction-band bottom. It takes more than one electron at once (negative U), and there the charge +2 lies 0.19 eV higher. (+1/−1) lies 1.18 eV above the valence-band top and 0.44 eV below the conduction-band bottom. It takes more than one electron at once, but there the charge 0 lies 0.06 eV higher, so near that a negative U isn't shown.", "Counting from the valence-band top, the study from r²SCAN's energies, in HSE06's gap of 1.6 eV, has (+3/+1) at 0.10 eV; (+1/−1) at 1.08 eV. That puts (+3/+1) 1.47 eV and (+1/−1) 0.49 eV below HSE06's conduction-band bottom.", "At a charge of +3, its nearest Ga (at first 2.40 Å away) moves about 0.6 Å outwards, and its 3 nearest In (at first 2.55 Å away) move about 0.5 Å outwards. At a charge of +1, its nearest Ga (at first 2.40 Å away) moves about 0.6 Å outwards, and its 3 nearest In (at first 2.55 Å away) move about 0.25 Å inwards. At a charge of −1, its nearest Ga (at first 2.40 Å away) moves about 0.15 Å inwards, and its 3 nearest In (at first 2.55 Å away) move by 0.3 to 0.6 Å inwards.", "That near the valence-band top, and at so high a charge, (+3/+1) may not lie in the gap at all, given the error of the correction for the cell's size."]}, "run_times": {"this_property": ["Our DFT code, r²SCAN DFPT permittivity and Born charges with their ground state (8 atoms, 108 k-points, 500-point k-mesh for the density and further k-points of its own for the field's response): 40 s on 4 vCPUs (AMD EPYC).", "Our DFT code, RPA@r²SCAN dielectric matrix at one q-point with its ground state (8 atoms, 4 k-points, 811 empty bands, 150 eV screening cutoff): 13 s on 16 vCPUs (AMD EPYC).", "Our DFT code, DD-RSH-CAM single point (8 atoms, 5×5×5 k-mesh): 34 s on 16 vCPUs (AMD EPYC).", "Our DFT code, DD-RSH-CAM's screened stand-in single point with band energies (8 atoms, 5×5×5 k-mesh, bands at 2 k-points): 42 s on 16 vCPUs (AMD EPYC).", "Our DFT code, r²SCAN single point (8 atoms, 54 k-points): 4 s on 4 vCPUs (Intel Xeon 6975P-C).", "Our DFT code, HSE06 single point with band energies (8 atoms, 5×5×5 k-mesh, bands at 2 k-points): 37 s on 16 vCPUs (AMD EPYC).", "Our DFT code, r²SCAN single point with band energies (8 atoms, 5×5×5 k-mesh, bands at 4 k-points): 7 s on 4 vCPUs (AMD EPYC).", "Our DFT code, r²SCAN DFPT Γ-point phonons, permittivity and Born charges with their ground state (8 atoms, 108 k-points, 500-point k-mesh for the density and further k-points of its own for the field's response): 28 s on 16 vCPUs (AMD EPYC).", "pydefect, finite-size charge corrections, 27 runs: 2 to 3 s each on 4 vCPUs (AMD EPYC), summing to 62 s.", "Its runs, timed or not, include those on the perfect crystal, and the semilocal search for the defect's structures."]}}